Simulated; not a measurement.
{"formula": "Rb4OSe", "space_group": "Fddd", "property": "orbital make-up of the electronic states", "method": {"name": "r²SCAN+rVV10, with Löwdin's projections of the states", "program": "our DFT code", "known_error": "In our tests on 61 crystals, our DFT code and VASP agreed within 0.05 eV on a centre and 1 point on a share nine times in ten, but another choice of orbitals often changes a share by 10 to 60% of itself, and typically moves a centre by 0.1 eV, or by 0.3 for an early metal's d and 0.7 for a metal's p."}, "notes": ["Our DFT code projects the states on free atoms' orbitals, made orthogonal by Löwdin's method, and our own script averages over energy, so counts and shares are approximate.", "A shell's centre is the mean energy of the middle 80% of its filled states, over all its element's atoms, and its marks are the means around their 10% and 90% points. Its count includes its share of the bonds, so a formally empty shell has one too.", "What a shell has below the lowest energy that is counted, as in the 2s bands of N, O and F, is left out, so its count can be short.", "Energies are from the valence-band top, and states are counted down to −12 eV, or −17 for Rb 4p. A shell may have gaps between its marks, so its centre is a mean and needn't be a level. Weight in a distant band can pull a mark far out, and the centre too.", "The shares of the highest filled and the lowest empty state are means over any states that are degenerate with them. Those within 0.3 eV can differ, since a flatter band nearby can outweigh that state.", "These states are calculated without spin–orbit coupling, which would split Rb 4p and Se 4p.", "The remaining notes are on the crystal's structure and ground state.", "The gap in r²SCAN+rVV10 is typically 20 to 30% too narrow, by our tests."], "caution": "Some of these results are doubtful; see the notes after them.", "structure": {"origin_choice": 2, "cell": {"a": 9.954, "b": 11.358, "c": 14.289}, "sites": [["Rb", "32h", 0.088, 0.3746, 0.501], ["O", "8a", 0.125, 0.125, 0.125], ["Se", "8b", 0.125, 0.125, 0.625]], "relaxed_in": "r²SCAN+rVV10", "starting_structure": "a calculated one from the Alexandria database"}, "values": {"filled_shells": {"Rb 4p": {"electrons_per_atom": 6.0, "centre_eV": -11.24, "lower_mark_eV": -11.8, "upper_mark_eV": -10.8}, "O 2p": {"electrons_per_atom": 5.4, "centre_eV": -0.16, "lower_mark_eV": -0.4, "upper_mark_eV": 0.0}, "Se 4p": {"electrons_per_atom": 5.4, "centre_eV": -0.97, "lower_mark_eV": -1.2, "upper_mark_eV": -0.7}}, "shares_within_0.3_eV_of_the_valence_band_top_percent": {"O 2p": 87, "Se 4p": 4, "the rest": 9}, "shares_within_0.3_eV_of_the_conduction_band_bottom_percent": {"Se 4p": 2, "O 2p": 1, "the rest": 96}, "shares_of_the_highest_filled_state_percent": {"O 2p": 89, "Se 4p": 4, "the rest": 7}, "shares_of_the_lowest_empty_state_percent": {"the rest": 100}}, "ground_state": {"method": "r²SCAN+rVV10", "program": "our DFT code", "energy_above_hull_meV_per_atom": 74, "magnetic_order": "none"}, "notes_on_the_results": {"notes": ["The highest energy at which Rb 4p holds most of the states is −10.26 eV, and the next band begins 8.90 eV above that.", "The rest of the states lies in shells that aren't named, such as most elements' outer s, or in no orbital, as between the atoms. At the conduction-band bottom it is so large that the named shells are a poor description. Most metals' empty p shells aren't projected on, so their neighbours' counts and shares take in part of that weight."]}, "run_times": {"this_property": ["Our DFT code, r²SCAN+rVV10 single point with density of states (12 atoms, 4×4×4 k-mesh, 9×9×9 k-mesh for the density of states): 52 s on 16 vCPUs (Intel Xeon)."]}}